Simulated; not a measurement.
{"formula": "Y2Ga2Sn", "space_group": "P4/mbm", "property": "plasma frequency and Fermi velocity", "method": {"name": "r²SCAN", "program": "The DFT code and BoltzTraP2 26.3.1", "known_error": "In our tests on 28 metals, its plasma frequencies missed the measured ones by 13% in the median and were mostly too high, most of all in the magnets Fe and FeSn, at 1.7 and 2.6 times the measured."}, "notes": ["BoltzTraP2 interpolated the bands from 588 irreducible k-points. The sums over the Fermi surface are at 300 K, without spin–orbit coupling. The plasma frequency is Drude's, unscreened. All electrons are taken to have one mean free path λ, which isn't calculated. Correlations that make electrons heavier are left out."], "structure": {"cell": {"a": 7.208, "c": 4.395}, "sites": [["Y", "4g", 0.1739, 0.6739, 0], ["Ga", "4h", 0.3777, 0.8777, 0.5], ["Sn", "2b", 0, 0, 0.5]], "relaxed_in": "r²SCAN", "starting_structure": "a calculated one from the Open Quantum Materials Database"}, "values": {"plasma_frequency_eV": 2.98, "rms_fermi_velocity_1e5_m_per_s": 4.88, "resistivity_times_mean_free_path_1e-16_ohm_m2": 30.4, "lowest_plasma_frequency_eV": 2.76, "highest_plasma_frequency_eV": 3.08, "resistivity_times_mean_free_path_along_best_axis_1e-16_ohm_m2": 27.6, "resistivity_times_mean_free_path_along_worst_axis_1e-16_ohm_m2": 32.1}, "ground_state": {"method": "r²SCAN", "program": "dft", "energy_above_hull_meV_per_atom": 50, "magnetic_order": "none"}, "notes_on_the_results": {"notes": ["The plasma frequency is 3.08 eV in the ab plane and 2.76 along c, with a root mean square of 2.98. On their own k-mesh, these sums have 0.33 states per eV and atom at the Fermi level.", "The resistivity times λ is 32.1 × 10⁻¹⁶ Ω m² in the ab plane and 27.6 along c, with a harmonic mean of 30.4."]}, "run_times": {"this_property": ["r²SCAN single point with band energies (10 atoms, 192 k-points, bands at 48 k-points): 13 s on 4 vCPUs (AMD EPYC).", "r²SCAN single point with band energies, 6 runs (10 atoms, 192 k-points): from 9 s (bands at 100 k-points) to 18 s (bands at 588 k-points) on 16 vCPUs (AMD EPYC), summing to 75 s.", "BoltzTraP2, band interpolation and Boltzmann transport, 4 runs (10 atoms): from 5 s (7 bands, 100 irreducible k-points) to 8 s (7 bands, 588 irreducible k-points) on 4 vCPUs (AMD EPYC), summing to 25 s.", "Together these used 23 vCPU-minutes."]}}